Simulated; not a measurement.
{"molecule": "Sc(iPr)Cl2", "what": "How dichloro(isopropyl)scandium ionises, takes up an electron and breaks into ions, in the gas", "formula": "C3H7Cl2Sc", "ligands": {"iPr": "isopropyl"}, "about": "Each species is calculated as one molecule in vacuum, in its lowest form found. Molecules are chosen to fill series, and some have never been made.", "note": "Sc(iPr)Cl2 has 1 further Sc–C contact at a bonding distance (2.47 Å) and 1 further Sc–H contact at a bonding distance (2.19 Å).", "series": ["The ions of M(iPr)Cl2, in the gas", "The ions of ScCl2X, in the gas", "Ions by the loss of iPr from M(iPr)Cl2, in the gas", "Ions by the loss of X from ScCl2X, in the gas", "Ions by the loss of Cl from M(iPr)Cl2, in the gas", "Ions by the loss of Cl from ScCl2X, in the gas"], "method": {"program": "PySCF 2.15.1, with density fitting. Our own code converges most of its orbitals, by direct minimisation, moves the atoms, and does some of its sums in a faster order.", "structures": "Relaxed in ωB97X-D3(BJ) and def2-TZVP (def2-SVP on C and H past 12 atoms), with core potentials beyond Kr, and with diffuse s and p functions for an anion. Differences of its forces gave the harmonic vibrations. Hirshfeld's charges and spins rest on spherical, spin-restricted Hartree–Fock atoms in their ground configurations, with fractional fillings.", "search": "A neutral's shapes, conformers and spins were searched with the learned potential OrbMol-v2, and then with DFT. Each ion was relaxed in its likely spins, first in def2-SVP, from the neutral's structure, from forms that the potential proposed and, with up to 8 atoms, from stretched and bent ones. It's the lowest form that any start reached, even if its bonds changed. Other isomers weren't searched for, and may lie lower.", "energies": "Differences of single points on those structures, with all electrons and scalar relativity (X2C), in x2c-TZVPPall with diffuse s, p and d functions (on H, x2c-TZVPall with a diffuse s). Each electronic state is the lowest found in ωB97X-D3(BJ), and the other methods start from it. Open shells are unrestricted, and so is a singlet where that was found to lower it. The main method is ωB97M-V, whose VV10 term is added after convergence, and B2GP-PLYP is a double hybrid. Each species has the spin that is lowest in ωB97M-V, unless all three other functionals put another lower. PBE0, and r²SCAN more so, tend to spread a hole or an extra electron too widely, which makes such ions too stable. An anion counts only if it holds its electron, in ωB97M-V and at its own structure, since the energy of one that doesn't depends on the basis.", "CCSD(T)": "On BHandHLYP's determinant of the same state, in x2c-QZVPPall with diffuse s to f functions (on H, x2c-TZVPPall with diffuse s and p). The empty orbitals are cut to the natural ones with fillings over about 10⁻⁴, and MP2 adds the rest. The valence is correlated, with the outer core of groups 1 to 12 and the filled d shell of groups 13 and 14. It isn't extrapolated to a complete basis.", "shared_terms": "Every method's value includes the same spin–orbit shift, from two-component X2C with Boettger's screening, in a split-valence basis, with 30% exact and 70% non-collinear Slater exchange, whose spin part is scaled where a transition metal's spin would otherwise change. In tests that scaling itself lowered a state by up to 0.14 eV (2% of an ionisation energy), and which states had it isn't recorded. The shift can also miss much of a degenerate level's lowering, which matters most in small radicals of heavy metals. Adiabatic values and thresholds are for 0 K, with the same unscaled zero-point energies. Vertical ones have none. An affinity is positive where the anion lies below the neutral.", "neutrals_whose_search_was_refined_in_PBE0-D3(BJ)_in_dft": ["Sc(iPr)Cl2", "ScCl2", "iPr"]}, "checks_against_measurements": ["On 24 measured vertical ionisation energies of transition metals' compounds (d⁰ and d¹⁰ halides and oxides, metallocenes and two carbonyls), ωB97M-V is off by a mean of 0.22 eV (2.3%), which passes the limit of 5% that was set beforehand, as do its trends. It had no case like this one, so this counts as unchecked.", "On 23 measured adiabatic ionisation energies of transition metals' compounds (small oxides, carbonyls, Cp compounds and three monofluorides), ωB97M-V is off by a mean of 0.22 eV (2.9%), which passes the limit of 5% that was set beforehand, as do its trends. It had no case like this one, so this counts as unchecked.", "On 36 measured adiabatic electron affinities of transition metals' compounds (mostly oxides and carbonyls, with only two halides), ωB97M-V is off by a mean of 0.20 eV (9.8%), which passes the limit of 12% that was set beforehand, as do its trends. It had no case like this one, so this counts as unchecked.", "On 14 measured vertical detachment energies (two thirds of them of metal halides' closed-shell anions), ωB97M-V is off by a mean of 0.13 eV (2.7%), but that is too few to judge. It gave no value for 1 more. Its mean signed error is -2.0%, and its largest is 0.22 eV. Its differences between related molecules are 17% off, and 5 of the 5 that are clearly not zero have the right sign. The other methods' mean errors are PBE0-D3(BJ) 11.1% on 14, r²SCAN-D4 15.0% on 14, B2GP-PLYP-D3(BJ) 5.4% on 14, CCSD(T) 1.2% on 14.", "On 16 measured thresholds of dissociative ionisation (of halomethanes, three hydrides and three carbonyls), ωB97M-V is off by a mean of 0.25 eV (2.1%), which passes the limit of 3% that was set beforehand, as do its trends. It had no case like this one, so this counts as unchecked.", "Vertical affinities and the other thresholds have no check of their own."], "check_of_the_search": "120 of these molecules, of up to 25 atoms, were drawn at random and calculated again from other starts, with twice the search. Of 63 main-group ones, 59 kept their ionisation energies and adiabatic affinity within 0.05 eV (about 0.5% of an ionisation energy), and in 1 a value changed by over 0.2 eV or only one search found the ion. Of 57 with a transition metal, 54 kept their ionisation energies and adiabatic affinity within 0.05 eV (about 0.5% of an ionisation energy), and in none a value changed by over 0.2 eV or only one search found the ion.", "check_in_a_second_code": "Psi4 1.11 repeated ωB97M-V's single points for 56 small molecules drawn at random, from its own first guess and with no search for the electronic state. Of 99 adiabatic ionisation energies and affinities, 88 agree within 0.02 eV (about 0.2% of an ionisation energy, or 1% of an affinity), and 9 differ by over 0.1 eV. In 8 of those Psi4's total energies are the higher, as they would be if it stopped in a higher state. The median difference is 0.3 meV. ", "doubts": ["Some of these results are doubtful; see the notes after them."], "ionisation": {"vertical_ionisation_energy": {"eV": {"ωB97M-V": 8.82, "PBE0-D3(BJ)": 8.64, "r²SCAN-D4": 8.49, "B2GP-PLYP-D3(BJ)": 8.73, "CCSD(T)": 8.82}, "agreement": "They agree on its sign, and span 0.33 eV (4% of ωB97M-V's).", "of_which_eV": {"spin–orbit": 0.0}}, "adiabatic_ionisation_energy": {"eV": {"ωB97M-V": 8.01, "PBE0-D3(BJ)": 7.83, "r²SCAN-D4": 7.71, "B2GP-PLYP-D3(BJ)": 7.94, "CCSD(T)": 8.04}, "agreement": "They agree on its sign, and span 0.33 eV (4% of ωB97M-V's).", "of_which_eV": {"zero-point": -0.04, "spin–orbit": 0.0}}, "the_ion's_relaxation_from_the_neutral's_structure_in_ωB97M-V_eV": -0.78, "the_orbital_that_is_emptied_in_ωB97M-V": {"percent_on": {"C 2p": 62, "Sc 3d": 14, "H 1s": 12, "beyond the free atoms' filled and partly filled shells": 6}, "rms_radius_Å": 1.6, "without_that_electron_it_is_a": "doublet"}}, "attachment": {"vertical_electron_affinity": {"eV": {"ωB97M-V": 0.68, "PBE0-D3(BJ)": 0.74, "r²SCAN-D4": 0.76, "B2GP-PLYP-D3(BJ)": 0.62, "CCSD(T)": 0.65}, "agreement": "They agree on its sign, and span 0.14 eV (21% of ωB97M-V's).", "of_which_eV": {"spin–orbit": 0.0}}, "adiabatic_electron_affinity": {"the_ion_is": "rearranged", "eV": {"ωB97M-V": 1.2, "PBE0-D3(BJ)": 1.17, "r²SCAN-D4": 1.15, "B2GP-PLYP-D3(BJ)": 1.1, "CCSD(T)": 1.08}, "agreement": "They agree on its sign, and span 0.12 eV (10% of ωB97M-V's).", "of_which_eV": {"zero-point": 0.04, "spin–orbit": 0.0}}, "anion's_vertical_detachment_energy": {"the_ion_is": "rearranged", "eV": {"ωB97M-V": 1.59, "PBE0-D3(BJ)": 1.58, "r²SCAN-D4": 1.57, "B2GP-PLYP-D3(BJ)": 1.5, "CCSD(T)": 1.5}, "agreement": "They agree on its sign, and span 0.09 eV (6% of ωB97M-V's).", "of_which_eV": {"spin–orbit": 0.0}}, "the_ion's_relaxation_from_the_neutral's_structure_in_ωB97M-V_eV": -0.47, "the_extra_electron's_orbital_in_the_relaxed_anion_in_ωB97M-V": {"percent_on": {"Sc 3d": 58, "Sc 4s": 26, "beyond the free atoms' filled and partly filled shells": 15}, "rms_radius_Å": 1.7, "without_that_electron_it_is_a": "singlet"}, "notes": ["Sc(iPr)Cl2⁻ has 1 stretched or broken Sc–H bond (3.40 Å).", "A spectrum is unlikely to show the adiabatic value, since that form is so unlike the neutral, and a barrier may lie between them."]}, "breaking": {"a_threshold_is": "The least energy that an electron has to bring, for two parts at rest in their lowest forms. An ion can appear later than that, since no barrier or rate of breaking is calculated, and attachment happens only at the molecule's resonances, which aren't calculated either. A negative threshold means that the step gives out energy. To break a bond into neutrals or an ion pair, an electron usually has to excite the molecule first, which can take several eV more than the energy given. Only the breaks that are listed were calculated, and another, such as one within a ligand or the loss of H2 or HX, may need less.", "breaks": [{"parts": [{"species": "ScCl2", "name": "scandium dichloride", "spins": {"ScCl2": "doublet", "ScCl2⁺": "singlet", "ScCl2⁻": "singlet"}, "in_ωB97M-V_eV": {"adiabatic ionisation energy": 7.17, "adiabatic electron affinity": 1.57}}, {"species": "iPr", "name": "isopropyl radical", "spins": {"iPr": "doublet", "iPr⁺": "singlet", "iPr⁻": "singlet"}, "in_ωB97M-V_eV": {"adiabatic ionisation energy": 7.24, "adiabatic electron affinity": -0.29}}], "thresholds": [{"bond dissociation energy at 0 K": "Sc(iPr)Cl2 → ScCl2 + iPr", "eV": {"ωB97M-V": 2.65, "PBE0-D3(BJ)": 2.7, "r²SCAN-D4": 2.62, "B2GP-PLYP-D3(BJ)": 2.84, "CCSD(T)": 3.09}, "agreement": "They agree on its sign, and span 0.47 eV (18% of ωB97M-V's).", "of_which_eV": {"zero-point": -0.1, "spin–orbit": 0.0}}, {"dissociative ionisation": "e⁻ + Sc(iPr)Cl2 → ScCl2⁺ + iPr + 2 e⁻", "eV": {"ωB97M-V": 9.82, "PBE0-D3(BJ)": 9.71, "r²SCAN-D4": 9.56, "B2GP-PLYP-D3(BJ)": 9.85, "CCSD(T)": 10.01}, "agreement": "They agree on its sign, and span 0.45 eV (5% of ωB97M-V's).", "of_which_eV": {"zero-point": -0.09, "spin–orbit": 0.0}, "dissociation_energy_of_Sc(iPr)Cl2⁺_into_these_in_ωB97M-V_eV": 1.82}, {"dissociative ionisation": "e⁻ + Sc(iPr)Cl2 → ScCl2 + iPr⁺ + 2 e⁻", "eV": {"ωB97M-V": 9.89, "PBE0-D3(BJ)": 10.07, "r²SCAN-D4": 10.05, "B2GP-PLYP-D3(BJ)": 10.17, "CCSD(T)": 10.5}, "agreement": "They agree on its sign, and span 0.61 eV (6% of ωB97M-V's).", "of_which_eV": {"zero-point": -0.09, "spin–orbit": 0.0}, "dissociation_energy_of_Sc(iPr)Cl2⁺_into_these_in_ωB97M-V_eV": 1.89}, {"dissociative attachment": "e⁻ + Sc(iPr)Cl2 → ScCl2⁻ + iPr", "eV": {"ωB97M-V": 1.08, "PBE0-D3(BJ)": 1.2, "r²SCAN-D4": 1.18, "B2GP-PLYP-D3(BJ)": 1.21, "CCSD(T)": 1.33}, "agreement": "They agree on its sign, and span 0.25 eV (23% of ωB97M-V's).", "of_which_eV": {"zero-point": -0.11, "spin–orbit": 0.0}, "dissociation_energy_of_Sc(iPr)Cl2⁻_into_these_in_ωB97M-V_eV": 2.28}, {"dissociative attachment": "e⁻ + Sc(iPr)Cl2 → ScCl2 + iPr⁻", "eV": {"ωB97M-V": 2.94, "PBE0-D3(BJ)": 3.11, "r²SCAN-D4": 3.04, "B2GP-PLYP-D3(BJ)": 3.19, "CCSD(T)": 3.31}, "agreement": "They agree on its sign, and span 0.37 eV (13% of ωB97M-V's).", "of_which_eV": {"zero-point": -0.16, "spin–orbit": 0.0}, "dissociation_energy_of_Sc(iPr)Cl2⁻_into_these_in_ωB97M-V_eV": 4.14}, {"ion pair": "e⁻ + Sc(iPr)Cl2 → ScCl2⁻ + iPr⁺ + e⁻", "eV": {"ωB97M-V": 8.32, "PBE0-D3(BJ)": 8.58, "r²SCAN-D4": 8.61, "B2GP-PLYP-D3(BJ)": 8.55, "CCSD(T)": 8.74}, "agreement": "They agree on its sign, and span 0.42 eV (5% of ωB97M-V's).", "of_which_eV": {"zero-point": -0.1, "spin–orbit": 0.0}}]}, {"parts": [{"species": "Sc(iPr)Cl", "name": "chloro(isopropyl)scandium", "spins": {"Sc(iPr)Cl": "doublet", "Sc(iPr)Cl⁺": "singlet", "Sc(iPr)Cl⁻": "singlet"}, "in_ωB97M-V_eV": {"adiabatic ionisation energy": 5.8, "adiabatic electron affinity, to Sc(iPr)Cl⁻ (rearranged)": 0.91}, "notes": ["Sc(iPr)Cl has 2 further Sc–H contacts at a bonding distance (2.29, 2.30 Å).", "Sc(iPr)Cl⁻ has 2 stretched or broken Sc–H bonds (3.31, 3.33 Å)."]}, {"species": "Cl", "name": "chlorine atom", "spins": {"Cl": "doublet", "Cl⁺": "triplet", "Cl⁻": "singlet"}, "in_ωB97M-V_eV": {"adiabatic ionisation energy": 12.99, "adiabatic electron affinity": 3.59}}], "thresholds": [{"bond dissociation energy at 0 K": "Sc(iPr)Cl2 → Sc(iPr)Cl + Cl", "eV": {"ωB97M-V": 5.35, "PBE0-D3(BJ)": 5.3, "r²SCAN-D4": 5.4, "B2GP-PLYP-D3(BJ)": 5.4, "CCSD(T)": 5.44}, "agreement": "They agree on its sign, and span 0.14 eV (3% of ωB97M-V's).", "of_which_eV": {"zero-point": -0.05, "spin–orbit": -0.04}}, {"dissociative ionisation": "e⁻ + Sc(iPr)Cl2 → Sc(iPr)Cl⁺ + Cl + 2 e⁻", "eV": {"ωB97M-V": 11.15, "PBE0-D3(BJ)": 11.09, "r²SCAN-D4": 11.13, "B2GP-PLYP-D3(BJ)": 11.2, "CCSD(T)": 11.26}, "agreement": "They agree on its sign, and span 0.17 eV (2% of ωB97M-V's).", "of_which_eV": {"zero-point": -0.04, "spin–orbit": -0.04}, "dissociation_energy_of_Sc(iPr)Cl2⁺_into_these_in_ωB97M-V_eV": 3.15}, {"dissociative ionisation": "e⁻ + Sc(iPr)Cl2 → Sc(iPr)Cl + Cl⁺ + 2 e⁻", "eV": {"ωB97M-V": 18.34, "PBE0-D3(BJ)": 18.27, "r²SCAN-D4": 18.42, "B2GP-PLYP-D3(BJ)": 18.28, "CCSD(T)": 18.34}, "agreement": "They agree on its sign, and span 0.15 eV (1% of ωB97M-V's).", "of_which_eV": {"zero-point": -0.05, "spin–orbit": -0.01}, "dissociation_energy_of_Sc(iPr)Cl2⁺_into_these_in_ωB97M-V_eV": 10.33}, {"dissociative attachment": "e⁻ + Sc(iPr)Cl2 → Sc(iPr)Cl⁻ (rearranged) + Cl", "eV": {"ωB97M-V": 4.44, "PBE0-D3(BJ)": 4.44, "r²SCAN-D4": 4.53, "B2GP-PLYP-D3(BJ)": 4.49, "CCSD(T)": 4.4}, "agreement": "They agree on its sign, and span 0.13 eV (3% of ωB97M-V's).", "of_which_eV": {"zero-point": -0.07, "spin–orbit": -0.04}, "dissociation_energy_of_Sc(iPr)Cl2⁻_into_these_in_ωB97M-V_eV": 5.64}, {"dissociative attachment": "e⁻ + Sc(iPr)Cl2 → Sc(iPr)Cl + Cl⁻", "eV": {"ωB97M-V": 1.77, "PBE0-D3(BJ)": 1.78, "r²SCAN-D4": 1.83, "B2GP-PLYP-D3(BJ)": 1.89, "CCSD(T)": 1.91}, "agreement": "They agree on its sign, and span 0.14 eV (8% of ωB97M-V's).", "of_which_eV": {"zero-point": -0.05, "spin–orbit": 0.0}, "dissociation_energy_of_Sc(iPr)Cl2⁻_into_these_in_ωB97M-V_eV": 2.96}, {"ion pair": "e⁻ + Sc(iPr)Cl2 → Sc(iPr)Cl⁺ + Cl⁻ + e⁻", "eV": {"ωB97M-V": 7.57, "PBE0-D3(BJ)": 7.57, "r²SCAN-D4": 7.56, "B2GP-PLYP-D3(BJ)": 7.69, "CCSD(T)": 7.74}, "agreement": "They agree on its sign, and span 0.18 eV (2% of ωB97M-V's).", "of_which_eV": {"zero-point": -0.04, "spin–orbit": 0.0}}]}], "notes": ["In ωB97M-V the lowest dissociative ionisation here is e⁻ + Sc(iPr)Cl2 → ScCl2⁺ + iPr + 2 e⁻, at 9.82 eV. It's the lowest in the other methods too.", "In ωB97M-V the lowest dissociative attachment here is e⁻ + Sc(iPr)Cl2 → ScCl2⁻ + iPr, at 1.08 eV. It's the lowest in the other methods too."]}, "structures": [{"species": "Sc(iPr)Cl2", "spin": "singlet", "in_ωB97X-D3(BJ)": {"parts": [{"part": "Sc", "count": 1, "Hirshfeld_charge_e": 0.6}, {"part": "iPr", "count": 1, "distances_Å": {"Sc–C": 2.111}, "Hirshfeld_charge_e": -0.03}, {"part": "Cl", "count": 2, "distances_Å": {"Sc–Cl": 2.306}, "Hirshfeld_charge_e": -0.28}], "angles_degrees": {"C–Sc–Cl": [114, 116], "Cl–Sc–Cl": [129]}, "zero_point_energy_eV": 2.567, "atoms_Å": "Sc 0.000 0.000 0.000; C -0.815 -1.605 1.686; C -1.633 -1.265 0.437; C -1.793 -2.441 -0.524; H 0.306 -1.548 1.518; H -1.022 -0.933 2.534; H -0.922 -2.647 2.028; H -2.594 -0.807 0.718; H -0.816 -2.828 -0.866; H -2.352 -2.145 -1.426; H -2.332 -3.289 -0.063; Cl -0.077 2.055 1.042; Cl 1.457 -0.730 -1.641"}}, {"species": "Sc(iPr)Cl2⁺", "spin": "doublet", "⟨S²⟩_in_ωB97M-V": 0.75, "starts_relaxed": {"by the learned potential": 22, "by DFT": 3}, "in_ωB97X-D3(BJ)": {"parts": [{"part": "Sc", "count": 1, "Hirshfeld_charge_e": 0.7, "Hirshfeld_spin": 0.14}, {"part": "iPr", "count": 1, "distances_Å": {"Sc–C": 2.348}, "Hirshfeld_charge_e": 0.6, "Hirshfeld_spin": 0.84}, {"part": "Cl", "count": 1, "distances_Å": {"Sc–Cl": 2.218}, "Hirshfeld_charge_e": -0.15, "Hirshfeld_spin": 0.01}, {"part": "Cl", "count": 1, "distances_Å": {"Sc–Cl": 2.231}, "Hirshfeld_charge_e": -0.15, "Hirshfeld_spin": 0.02}], "angles_degrees": {"C–Sc–Cl": [107, 127], "Cl–Sc–Cl": [125]}, "zero_point_energy_eV": 2.531, "atoms_Å": "Sc 0.000 0.000 0.000; C -1.044 -1.903 1.431; C -1.868 -1.392 0.288; C -1.535 -1.725 -1.135; H 0.045 -2.014 1.213; H -1.193 -1.322 2.357; H -1.339 -2.944 1.673; H -2.860 -0.981 0.505; H -0.444 -1.831 -1.353; H -2.004 -1.033 -1.855; H -1.916 -2.736 -1.386; Cl -0.712 2.098 0.101; Cl 2.093 -0.622 -0.456"}}, {"species": "Sc(iPr)Cl2⁻", "spin": "doublet", "⟨S²⟩_in_ωB97M-V": 0.75, "starts_relaxed": {"by the learned potential": 22, "by DFT": 3}, "in_ωB97X-D3(BJ)": {"parts": [{"part": "Sc", "count": 1, "Hirshfeld_charge_e": 0.23, "Hirshfeld_spin": 0.92}, {"part": "iPr", "count": 1, "distances_Å": {"Sc–C": 2.26}, "Hirshfeld_charge_e": -0.41, "Hirshfeld_spin": 0.04}, {"part": "Cl", "count": 2, "distances_Å": {"Sc–Cl": 2.413}, "Hirshfeld_charge_e": -0.41, "Hirshfeld_spin": 0.02}], "angles_degrees": {"C–Sc–Cl": [114, 117], "Cl–Sc–Cl": [128]}, "zero_point_energy_eV": 2.523, "atoms_Å": "Sc 0.000 0.000 0.000; C -1.264 -1.871 2.282; C -1.415 -1.578 0.785; C -1.352 -2.871 -0.037; H -0.262 -2.280 2.514; H -1.374 -0.960 2.897; H -2.003 -2.613 2.661; H -2.421 -1.126 0.625; H -0.370 -3.370 0.068; H -1.495 -2.683 -1.116; H -2.116 -3.622 0.269; Cl 1.571 0.934 1.575; Cl -0.078 0.297 -2.395"}}], "notes_on_the_results": {"doubts": ["ωB97M-V is 0.61 eV from CCSD(T) for e⁻ + Sc(iPr)Cl2 → ScCl2 + iPr⁺ + 2 e⁻ (and over 0.35 eV for 3 more thresholds), so the main value is unsure.", "In the reference determinant of CCSD(T), ScCl2⁻ is a mixture of spins (⟨S²⟩ is 0.34, against 0.00 for a pure singlet), which makes CCSD(T) less sure.", "In the reference determinant of CCSD(T), Sc(iPr)Cl⁻ is a mixture of spins (⟨S²⟩ is 0.61, against 0.00 for a pure singlet), which makes CCSD(T) less sure."]}, "run_times": ["ωB97X-D3(BJ) relaxations of a neutral species, with its vibrations, and its single points in four functionals and with spin–orbit coupling, and its ions at that structure, its Hartree–Fock orbitals and its dipole in small fields, in PySCF (13 atoms): 933 s on 8 vCPUs (AMD EPYC).", "CCSD(T) in a quadruple-zeta basis, in PySCF, 12 runs (12 to 13 atoms): 199 to 6,090 s each on 16 vCPUs (AMD EPYC, Intel Xeon).", "search over the ions' shapes, conformers and spins, with the learned potential OrbMol-v2, 4 runs (3 to 13 atoms): 20 to 55 s each on 4 vCPUs (AMD EPYC).", "ωB97X-D3(BJ) relaxations of a cation, with its vibrations, and its single points in four functionals and with spin–orbit coupling, in PySCF (13 atoms): 603 s on 8 vCPUs (AMD EPYC).", "ωB97X-D3(BJ) relaxations of an anion, with its vibrations, and its single points in four functionals and with spin–orbit coupling, in PySCF (13 atoms): 811 s on 8 vCPUs (AMD EPYC).", "ωB97X-D3(BJ) relaxations of a neutral species, with its vibrations, and its single points in four functionals and with spin–orbit coupling, and its ions at that structure, its Hartree–Fock orbitals and its dipole in small fields, in PySCF, 4 runs (1 to 12 atoms): 20 to 2,332 s each on 4 vCPUs (AMD EPYC).", "CCSD(T) in a quadruple-zeta basis, in PySCF, 3 runs (3 atoms): 49 to 475 s each on 8 vCPUs (AMD EPYC).", "ωB97X-D3(BJ) relaxations of a cation, with its vibrations, and its single points in four functionals and with spin–orbit coupling, in PySCF, 4 runs (1 to 12 atoms): 14 to 833 s each on 4 vCPUs (AMD EPYC).", "ωB97X-D3(BJ) relaxations of an anion, with its vibrations, and its single points in four functionals and with spin–orbit coupling, in PySCF, 4 runs (1 to 12 atoms): 13 to 3,639 s each on 4 vCPUs (AMD EPYC).", "CCSD(T) in a quadruple-zeta basis, in PySCF, 6 runs (1 to 10 atoms): 6 to 134 s each on 4 vCPUs (AMD EPYC).", "search over shapes, conformers and spins, with the learned potential OrbMol-v2 (12 atoms): 37 s on 4 vCPUs (AMD EPYC)."]}